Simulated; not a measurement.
{"formula": "LaCu3O4", "space_group": "Pm-3n", "property": "magnetocrystalline anisotropy and orbital moments", "method": {"name": "r²SCAN with spin–orbit coupling, by second variation with a local stand-in for r²SCAN's exchange–correlation kernel in the spins' response", "program": "dft", "known_error": "On 20 ferromagnetic metals in our tests, given their measured structures and orders, it had the measured easy direction for 15 and the anisotropy constant within a factor of two for 10, but another order can reverse its sign."}, "notes": ["These values belong to the calculated collinear order, which may well not be the real one, and another order would have others.", "The finest k-mesh has 256 points, with 112 empty bands and a smearing of 0.1 eV.", "By its cubic symmetry the crystal has no anisotropy of second order.", "The remaining notes are on the crystal's structure and ground state.", "r²SCAN+U can choose the wrong magnetic order, or give one to a crystal that really has none."], "caution": "The crystal's structure or ground state is in some doubt; see the notes after the results.", "structure": {"cell": {"a": 5.763}, "sites": [["La", "2a", 0, 0, 0], ["Cu", "6c", 0.25, 0, 0.5], ["O", "8e", 0.25, 0.25, 0.25]], "relaxed_in": "r²SCAN+U (U = 3 eV on Cu)", "starting_structure": "a calculated one from the Alexandria database"}, "values": {"anisotropy_constant_MJ_per_m3": null}, "ground_state": {"method": "r²SCAN+U", "program": "dft", "energy_above_hull_meV_per_atom": 79, "magnetic_order": "ferromagnetic", "kind_of_order_is_decided_in_this_method": false}, "notes_on_the_results": {"notes": ["None of the figures below is given as a value, since it is an oxide or a halide that comes out as a metal, which is often false and then spoils the anisotropy.", "Spin–orbit coupling is added to the collinear state by second variation. In r²SCAN the spin moments within atomic spheres are Cu 0.43, O 0.20 μB. This calculation leaves out the U, so its moments and gap differ from the ground state's. The net spin moment gives μ₀M = 0.24 T.", "Orbital moments within atomic spheres, in second variation, with the spins along a, and positive where parallel to the atom's spin: Cu 0.031 μB.", "The remaining notes are on the crystal's structure and ground state.", "The magnetic order is undecided, since the lowest states are too close to rank with confidence.", "The crystal comes out as a metal with its U, which suits insulators: a U favours moments, and an order of charges or orbitals that would open a gap can be missed."]}, "run_times": {"this_property": ["r²SCAN single point with force-theorem magnetic anisotropy (16 atoms, 256 k-points, spin-polarised): 30 s on 16 vCPUs (AMD EPYC)."]}}